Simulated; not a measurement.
{"material": "amorphous Lu₀.₆Ta₀.₄O₁.₉ on monolayer WSe₂", "family": "amorphous insulators on monolayer channels", "design": {"channel": "WSe2", "host": "Lu", "guest": "Ta", "share": 0.4, "nitrogen": 0}, "what": "one periodic stack of amorphous Lu₀.₆Ta₀.₄O₁.₉ and monolayer WSe₂, with two interfaces", "formula": "Lu24Ta16W12H8O80Se24", "method": "A stack is periodic, with one perfect trigonal prismatic sheet of 12 formula units between the two faces of a film of the insulator. The film was melted and quenched alone by the learned potential PET-MAD, with every mass set to 25 u, and four hydrogens on each face, which extra anions balance (two H₂O in an oxide). Restraints kept it within 21 Å, the anions apart, and each hydrogen on an anion near its face. That potential, with D3's dispersion, laid the sheet on the film and set the stack's height. Then r²SCAN+rVV10 relaxed its atoms for up to about eight steps at Γ, and r²SCAN at one other k-point lined up the sheet and the film's middle by the potentials at their atoms. The insulator's edges are medians over 6 cells of the glass alone, which PET-MAD quenched and r²SCAN relaxed. They are from PBE0 with 1/ε∞ of exact exchange, in one snapshot of PET-MAD's zero-point and 300 K vibrations. The sheet is cut from the 2H crystal, as r²SCAN+rVV10 relaxes that. Its edges are the free sheet's in HSE06, each moved as spin–orbit coupling moves r²SCAN's. The code is our DFT code, but for the crystal, the spin–orbit shifts and the glass's ε∞, which are VASP's.", "check_against_measurements": {"summary": "This method failed its check, against 20 barriers for holes by photoemission on MoS₂ and WS₂ of one or more layers. A change of insulator was 1.31 eV off (root mean square), where 0.5 was allowed and predicting no change gives 1.28. The values were 1.0 eV off, and the worst, one each of TiO₂ and ZnO, 2.5 eV. Three changes of channel on silica were 0.95 eV off, against 0.57. Six conduction edges by internal photoemission were from 0.4 eV too low to 1.4 eV too high. These figures are from before hydrogen was tethered to the anions in the melt. The channel's gap, which the barrier for electrons subtracts, is unchecked, as are the density, the permittivity and the bonds.", "properties": {}}, "caveats": ["The barriers rest on the dipoles of the film's faces, which the potential and the assumed amount of hydrogen set, and the standard errors leave that out. The potential feels no long-range field, and nothing keeps a film unpolarised. So a stack's barriers are for the film's middle, between faces whose own can differ by 2 eV. An insulator that is grown on a sheet may meet it quite differently, and its screening of the sheet's gap isn't included.", "A stack has a gap if r²SCAN gives it over 0.3 eV at its one k-point. The others are averaged in, and the mean is unsound if they are the majority.", "By our own rule, a cell is partly crystallised if its cations' strongest Bragg peak is over half a perfect crystal's. Glassy ones have 0.15 to 0.4 of it, and some lie between.", "The hybrid's gaps of these glasses can miss those of real films by about 2 eV either way. Silica's is 9.9 eV against a measured 8.9 (Afanas'ev and Stesmans, 2000).", "The quick quench leaves defects in some films, such as molecules of water, or silicon with under four anions."], "this_stack": {"electron_barrier_ev": 1.879, "hole_barrier_ev": 2.302, "r2scan_gap_at_one_k_point_ev": 2.307}, "mean_of_all_stacks": {"electron_barrier_ev": 1.62, "hole_barrier_ev": 2.561, "percent_with_a_gap": 100.0}, "partly_crystallised": false, "strongest_bragg_peak_of_the_cations": 0.308, "closest_pair_across_without_hydrogen": {"atoms": "Se–O", "angstrom": 3.07}, "hydrogens_on_no_anion": 0, "oxygens_with_two_or_more_hydrogens": 1, "quench_ps": 15.0, "structure_from_learned_potential": {"lattice_angstrom": [[11.424, 0.0, 0.0], [-5.712, 9.894, 0.0], [0.0, 0.0, 27.16]], "sites_fractional": [["W", 0.1707, 0.678, 0.0684], ["Se", 0.8381, 0.3456, 0.0069], ["Se", 0.837, 0.3454, 0.1299], ["W", 0.3376, 0.0117, 0.0683], ["Se", 0.0043, 0.6778, 0.007], ["Se", 0.0041, 0.6783, 0.1296], ["W", 0.1722, 0.1786, 0.0687], ["Se", 0.8376, 0.8447, 0.0071], ["Se", 0.8381, 0.8442, 0.1288], ["W", 0.3368, 0.5111, 0.0682], ["Se", 0.0052, 0.1798, 0.0084], ["Se", 0.0039, 0.1782, 0.1295], ["W", 0.503, 0.8441, 0.068], ["Se", 0.1706, 0.5116, 0.0071], ["Se", 0.1711, 0.5122, 0.1299], ["W", 0.5041, 0.3446, 0.0683], ["Se", 0.1713, 0.0121, 0.0071], ["Se", 0.1709, 0.0111, 0.1297], ["W", 0.6705, 0.6775, 0.0681], ["Se", 0.3376, 0.3446, 0.0072], ["Se", 0.338, 0.3454, 0.1298], ["W", 0.8377, 0.0113, 0.0682], ["Se", 0.5039, 0.6777, 0.0069], ["Se", 0.5036, 0.6777, 0.1289], ["W", 0.6711, 0.18, 0.0681], ["Se", 0.3371, 0.8447, 0.0069], ["Se", 0.3376, 0.8449, 0.1295], ["W", 0.8376, 0.5113, 0.0684], ["Se", 0.5039, 0.1782, 0.0069], ["Se", 0.5041, 0.1783, 0.1296], ["W", 0.0051, 0.8448, 0.0681], ["Se", 0.6709, 0.5113, 0.007], ["Se", 0.6707, 0.5116, 0.1295], ["W", 0.004, 0.3466, 0.0687], ["Se", 0.6712, 0.0116, 0.0071], ["Se", 0.6704, 0.0125, 0.1282], ["O", 0.2958, 0.5816, 0.3392], ["O", 0.921, 0.9805, 0.3309], ["O", 0.9396, 0.4501, 0.3633], ["Ta", 0.1907, 0.8995, 0.3848], ["O", 0.1653, 0.0869, 0.8178], ["Lu", 0.586, 0.4363, 0.6209], ["O", 0.0197, 0.4365, 0.7689], ["Lu", 0.8343, 0.7669, 0.3254], ["Ta", 0.9409, 0.5055, 0.2998], ["O", 0.9228, 0.8341, 0.6872], ["O", 0.5332, 0.7881, 0.5674], ["Lu", 0.5031, 0.612, 0.3784], ["O", 0.2565, 0.8894, 0.3192], ["O", 0.4623, 0.306, 0.7451], ["O", 0.6937, 0.0338, 0.2932], ["Ta", 0.5215, 0.1823, 0.725], ["Ta", 0.1718, 0.5311, 0.7192], ["Lu", 0.6131, 0.6988, 0.5196], ["Lu", 0.8209, 0.2168, 0.3277], ["Lu", 0.2529, 0.4262, 0.4928], ["O", 0.6913, 0.2812, 0.7512], ["O", 0.6592, 0.3517, 0.5666], ["Ta", 0.9877, 0.0534, 0.8327], ["Ta", 0.6077, 0.176, 0.4284], ["O", 0.9627, 0.6729, 0.5209], ["Ta", 0.9024, 0.7398, 0.5709], ["O", 0.6768, 0.2513, 0.3668], ["O", 0.3432, 0.6815, 0.6843], ["Lu", 0.8721, 0.4268, 0.6291], ["O", 0.202, 0.0684, 0.3827], ["O", 0.3733, 0.8468, 0.4914], ["O", 0.2413, 0.9217, 0.6937], ["O", 0.2954, 0.817, 0.5985], ["O", 0.0378, 0.3645, 0.3031], ["O", 0.3916, 0.0423, 0.7714], ["O", 0.3197, 0.4477, 0.4193], ["O", 0.0069, 0.7962, 0.3715], ["O", 0.6292, 0.7297, 0.3116], ["O", 0.9306, 0.1948, 0.3885], ["O", 0.4094, 0.7916, 0.2613], ["O", 0.5073, 0.7387, 0.4459], ["O", 0.8105, 0.24, 0.6633], ["Lu", 0.9115, 0.757, 0.448], ["O", 0.8254, 0.5771, 0.3106], ["Lu", 0.7054, 0.0235, 0.6456], ["O", 0.1695, 0.256, 0.3613], ["O", 0.5322, 0.1426, 0.5015], ["O", 0.6276, 0.6306, 0.7429], ["O", 0.963, 0.0496, 0.9014], ["Lu", 0.037, 0.7276, 0.6977], ["O", 0.8212, 0.3515, 0.2686], ["O", 0.404, 0.0192, 0.4175], ["O", 0.3271, 0.5033, 0.7433], ["O", 0.0732, 0.8442, 0.7716], ["O", 0.2636, 0.7607, 0.3926], ["O", 0.8599, 0.8907, 0.8085], ["O", 0.8325, 0.5434, 0.4423], ["O", 0.9519, 0.172, 0.8027], ["Lu", 0.1289, 0.4158, 0.3809], ["O", 0.9525, 0.6635, 0.6209], ["Ta", 0.2433, 0.1929, 0.5653], ["Lu", 0.9023, 0.2392, 0.7318], ["O", 0.1042, 0.3372, 0.7014], ["O", 0.735, 0.4689, 0.6731], ["Ta", 0.591, 0.8543, 0.2823], ["O", 0.4915, 0.5083, 0.4934], ["O", 0.706, 0.6323, 0.5795], ["O", 0.5444, 0.3083, 0.4296], ["Lu", 0.69, 0.4825, 0.7447], ["O", 0.5247, 0.0249, 0.6923], ["Lu", 0.9423, 0.4775, 0.4869], ["Lu", 0.3521, 0.2863, 0.3977], ["O", 0.0185, 0.8501, 0.2654], ["Lu", 0.3756, 0.8497, 0.7336], ["O", 0.4757, 0.2193, 0.6599], ["Ta", 0.2059, 0.0107, 0.7597], ["Ta", 0.016, 0.0908, 0.3829], ["O", 0.1224, 0.6395, 0.2805], ["O", 0.7575, 0.078, 0.5176], ["Ta", 0.7036, 0.1954, 0.5402], ["Ta", 0.2886, 0.7344, 0.3165], ["O", 0.9733, 0.0031, 0.4443], ["Lu", 0.914, 0.0313, 0.5247], ["O", 0.0545, 0.5402, 0.6718], ["Ta", 0.3629, 0.7537, 0.5516], ["O", 0.6251, 0.0161, 0.4233], ["O", 0.0162, 0.933, 0.5781], ["O", 0.591, 0.0781, 0.5921], ["O", 0.8531, 0.0413, 0.7047], ["O", 0.3169, 0.2036, 0.4877], ["O", 0.8225, 0.8108, 0.5094], ["Lu", 0.5289, 0.3494, 0.5063], ["Lu", 0.3117, 0.0081, 0.493], ["O", 0.1851, 0.6858, 0.7522], ["O", 0.097, 0.4492, 0.4574], ["Lu", 0.9959, 0.0251, 0.6518], ["O", 0.4563, 0.4939, 0.663], ["Lu", 0.3928, 0.0184, 0.6277], ["Ta", 0.4883, 0.6413, 0.7042], ["O", 0.2915, 0.0554, 0.5684], ["O", 0.673, 0.8474, 0.2221], ["O", 0.5107, 0.7825, 0.7661], ["O", 0.8814, 0.3511, 0.5555], ["O", 0.1161, 0.2217, 0.5295], ["O", 0.2613, 0.5709, 0.5439], ["O", 0.7616, 0.2845, 0.4682], ["Ta", 0.4536, 0.8569, 0.4211], ["Lu", 0.784, 0.8438, 0.7342], ["O", 0.7298, 0.6799, 0.3939], ["Lu", 0.2864, 0.3165, 0.7011], ["O", 0.4884, 0.8333, 0.3518], ["O", 0.5097, 0.4398, 0.3565], ["O", 0.1926, 0.2003, 0.63], ["O", 0.8952, 0.6003, 0.7623], ["O", 0.1521, 0.1047, 0.7187], ["O", 0.6216, 0.8087, 0.6778], ["O", 0.405, 0.3508, 0.5711], ["O", 0.1392, 0.8651, 0.454], ["Lu", 0.7051, 0.471, 0.3797], ["O", 0.8559, 0.0272, 0.6012], ["H", 0.087, 0.3534, 0.2767], ["H", 0.7033, 0.9185, 0.1977], ["H", 0.0981, 0.8469, 0.2768], ["H", 0.0485, 0.9454, 0.2646], ["H", 0.9858, 0.4953, 0.7794], ["H", 0.4891, 0.7345, 0.7968], ["H", 0.9443, 0.6749, 0.7849], ["H", 0.9779, 0.1105, 0.9285]]}, "structure_after_r2scan": {"lattice_angstrom": [[11.424, 0.0, 0.0], [-5.712, 9.894, 0.0], [0.0, 0.0, 27.16]], "sites_fractional": [["W", 0.1851, 0.6957, 0.0732], ["Se", 0.8517, 0.3629, 0.0115], ["Se", 0.8516, 0.3628, 0.1349], ["W", 0.3519, 0.0289, 0.0731], ["Se", 0.0185, 0.6953, 0.0115], ["Se", 0.0185, 0.6957, 0.1347], ["W", 0.1855, 0.1954, 0.073], ["Se", 0.8516, 0.8616, 0.0113], ["Se", 0.8532, 0.8615, 0.134], ["W", 0.3508, 0.5282, 0.0728], ["Se", 0.0184, 0.1964, 0.0122], ["Se", 0.0182, 0.1955, 0.1345], ["W", 0.5175, 0.8615, 0.073], ["Se", 0.1844, 0.529, 0.0116], ["Se", 0.185, 0.5291, 0.1348], ["W", 0.5182, 0.3623, 0.0731], ["Se", 0.1855, 0.0291, 0.0113], ["Se", 0.1852, 0.0287, 0.1345], ["W", 0.6848, 0.6955, 0.073], ["Se", 0.3517, 0.3619, 0.0115], ["Se", 0.3515, 0.3622, 0.1346], ["W", 0.8516, 0.0281, 0.0729], ["Se", 0.5179, 0.6952, 0.0114], ["Se", 0.5167, 0.6939, 0.1342], ["W", 0.6854, 0.1969, 0.073], ["Se", 0.3514, 0.8621, 0.0116], ["Se", 0.3516, 0.8623, 0.1347], ["W", 0.8516, 0.5289, 0.0732], ["Se", 0.5184, 0.1959, 0.0116], ["Se", 0.5184, 0.1958, 0.1347], ["W", 0.019, 0.8623, 0.0727], ["Se", 0.6849, 0.5289, 0.0117], ["Se", 0.6849, 0.5292, 0.1348], ["W", 0.0178, 0.3631, 0.0733], ["Se", 0.6848, 0.0289, 0.0117], ["Se", 0.6846, 0.0298, 0.1338], ["O", 0.2894, 0.5765, 0.3384], ["O", 0.9146, 0.9748, 0.3294], ["O", 0.9382, 0.4489, 0.3617], ["Ta", 0.1846, 0.8921, 0.3831], ["O", 0.161, 0.0814, 0.8165], ["Lu", 0.5796, 0.43, 0.6192], ["O", 0.0168, 0.4316, 0.7683], ["Lu", 0.8281, 0.7604, 0.3232], ["Ta", 0.9371, 0.5008, 0.2978], ["O", 0.9183, 0.8296, 0.6863], ["O", 0.541, 0.7957, 0.5656], ["Lu", 0.5014, 0.6076, 0.38], ["O", 0.2537, 0.8844, 0.3181], ["O", 0.4566, 0.2996, 0.7437], ["O", 0.684, 0.0286, 0.2925], ["Ta", 0.5178, 0.1769, 0.7227], ["Ta", 0.1664, 0.5257, 0.7178], ["Lu", 0.6089, 0.6946, 0.5174], ["Lu", 0.8181, 0.2111, 0.3251], ["Lu", 0.2494, 0.4213, 0.4913], ["O", 0.6861, 0.2746, 0.7506], ["O", 0.6556, 0.3468, 0.5652], ["Ta", 0.9847, 0.0509, 0.8325], ["Ta", 0.6037, 0.1687, 0.4259], ["O", 0.9558, 0.6655, 0.5195], ["Ta", 0.8953, 0.7317, 0.5697], ["O", 0.6763, 0.2473, 0.3649], ["O", 0.3381, 0.6754, 0.6835], ["Lu", 0.8642, 0.4192, 0.6277], ["O", 0.1959, 0.0615, 0.3815], ["O", 0.3706, 0.8465, 0.4901], ["O", 0.2353, 0.9147, 0.6919], ["O", 0.2949, 0.8115, 0.5972], ["O", 0.0344, 0.3595, 0.3014], ["O", 0.3877, 0.0369, 0.7695], ["O", 0.3125, 0.4421, 0.4178], ["O", 0.0007, 0.7886, 0.3697], ["O", 0.6216, 0.7213, 0.3122], ["O", 0.9256, 0.19, 0.3867], ["O", 0.4068, 0.7828, 0.2595], ["O", 0.5009, 0.7342, 0.4464], ["O", 0.8025, 0.2335, 0.6628], ["Lu", 0.9055, 0.7496, 0.4464], ["O", 0.8188, 0.5696, 0.3088], ["Lu", 0.6995, 0.0159, 0.6437], ["O", 0.164, 0.2502, 0.3598], ["O", 0.5281, 0.1366, 0.4995], ["O", 0.6228, 0.6243, 0.7422], ["O", 0.9626, 0.0513, 0.9015], ["Lu", 0.0315, 0.7218, 0.6967], ["O", 0.8188, 0.3455, 0.2665], ["O", 0.4002, 0.0134, 0.4157], ["O", 0.3223, 0.4974, 0.7417], ["O", 0.0693, 0.8393, 0.7701], ["O", 0.2577, 0.7546, 0.3913], ["O", 0.8569, 0.8889, 0.8077], ["O", 0.822, 0.5347, 0.442], ["O", 0.9516, 0.1697, 0.8014], ["Lu", 0.1236, 0.4107, 0.3796], ["O", 0.9438, 0.6552, 0.6202], ["Ta", 0.2442, 0.1931, 0.5631], ["Lu", 0.8972, 0.2332, 0.7307], ["O", 0.0989, 0.3311, 0.7004], ["O", 0.7265, 0.4611, 0.6723], ["Ta", 0.5867, 0.8481, 0.2824], ["O", 0.4981, 0.5075, 0.4865], ["O", 0.6987, 0.6244, 0.5775], ["O", 0.5389, 0.2994, 0.4268], ["Lu", 0.683, 0.4743, 0.7442], ["O", 0.518, 0.0178, 0.6903], ["Lu", 0.9342, 0.469, 0.4857], ["Lu", 0.3458, 0.2801, 0.3974], ["O", 0.0109, 0.8449, 0.2636], ["Lu", 0.3711, 0.8435, 0.7326], ["O", 0.4695, 0.2143, 0.6578], ["Ta", 0.2019, 0.0061, 0.7587], ["Ta", 0.0105, 0.0852, 0.3813], ["O", 0.1182, 0.6357, 0.2784], ["O", 0.7533, 0.072, 0.5161], ["Ta", 0.6973, 0.1879, 0.5386], ["Ta", 0.2848, 0.7289, 0.3146], ["O", 0.9699, 0.9995, 0.4431], ["Lu", 0.9104, 0.027, 0.5239], ["O", 0.0482, 0.5337, 0.6706], ["Ta", 0.3688, 0.756, 0.5498], ["O", 0.6207, 0.0091, 0.4211], ["O", 0.0077, 0.9236, 0.5781], ["O", 0.584, 0.0715, 0.5905], ["O", 0.8478, 0.0353, 0.7036], ["O", 0.3151, 0.2031, 0.4856], ["O", 0.8187, 0.8063, 0.5082], ["Lu", 0.5329, 0.3499, 0.503], ["Lu", 0.3075, 0.0054, 0.4906], ["O", 0.1803, 0.6809, 0.7513], ["O", 0.0911, 0.4415, 0.4574], ["Lu", 0.9941, 0.021, 0.6504], ["O", 0.4514, 0.4887, 0.661], ["Lu", 0.3844, 0.0109, 0.6266], ["Ta", 0.4845, 0.635, 0.7031], ["O", 0.2887, 0.053, 0.5662], ["O", 0.6841, 0.847, 0.2248], ["O", 0.5072, 0.7782, 0.7649], ["O", 0.876, 0.3443, 0.5545], ["O", 0.1126, 0.2168, 0.5286], ["O", 0.2761, 0.5729, 0.5414], ["O", 0.7557, 0.2777, 0.4671], ["Ta", 0.4473, 0.8517, 0.4198], ["Lu", 0.7804, 0.8389, 0.7338], ["O", 0.7275, 0.6758, 0.3928], ["Lu", 0.2816, 0.3109, 0.6996], ["O", 0.4829, 0.8274, 0.3507], ["O", 0.5043, 0.435, 0.3567], ["O", 0.1922, 0.1983, 0.6281], ["O", 0.8897, 0.5934, 0.7606], ["O", 0.148, 0.0992, 0.7168], ["O", 0.6163, 0.8028, 0.6764], ["O", 0.4041, 0.3542, 0.5669], ["O", 0.1343, 0.8581, 0.4525], ["Lu", 0.6992, 0.4637, 0.378], ["O", 0.8563, 0.0296, 0.6005], ["H", 0.0871, 0.3536, 0.2749], ["H", 0.7272, 0.9278, 0.2049], ["H", 0.092, 0.8439, 0.2747], ["H", 0.0395, 0.9398, 0.2608], ["H", 0.9836, 0.491, 0.7787], ["H", 0.4903, 0.7327, 0.7962], ["H", 0.9382, 0.665, 0.7843], ["H", 0.9665, 0.1158, 0.9253]]}, "definitions": "The barrier for holes is the channel's valence edge less the insulator's, and that for electrons is the insulator's conduction edge less the channel's. By our own rule, the glass's valence edge passes over one filled level for every 20 anions, which in oxides usually puts it 0.2 to 0.7 eV under the highest, and with nitrogen can put it further. Its conduction edge passes over up to as many empty levels that are spread over fewer than ten atoms.", "run_times": ["r²SCAN and HSE06 on the channel in our DFT code, 2 runs (3 to 12 atoms): 24 to 45 s each on 16 vCPUs (AMD EPYC, Intel Xeon).", "melt, quench and vibrations of the glass with PET-MAD, 6 runs (99 atoms): 1,550 to 3,095 s each on 4 vCPUs (AMD EPYC).", "r²SCAN relaxation of the glass in our DFT code, 6 runs (99 atoms): 196 to 558 s each on 16 vCPUs (AMD EPYC, Intel Xeon).", "levels of the glass in our DFT code, once with HSE06 and twice with dielectric-dependent PBE0, 6 runs (99 atoms): 344 to 641 s each on 16 vCPUs (AMD EPYC).", "melt and quench of the film with PET-MAD, 16 runs (128 atoms): 2,063 to 2,522 s each on 4 vCPUs (AMD EPYC).", "relaxation of the sheet on the film with PET-MAD and D3, 16 runs (164 atoms): 469 to 928 s each on 4 vCPUs (AMD EPYC).", "r²SCAN+rVV10 relaxation of the stack in our DFT code, 16 runs (164 atoms): 103 to 261 s each on 16 vCPUs (AMD EPYC)."]}